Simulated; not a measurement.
{"series": "A free film of polar orthorhombic (Pca2₁) HfO2 with (001) faces, 6 layers of cations thick, at its crystal's own lattice, with n × (HF taken up) on each face of the cell", "what_changes": "the number n", "about": "These values are gathered from the members' own records, and the series may have further members that aren't given here. A pair of members is compared in the methods that have both. The methods disagree on it if two put it in opposite orders, each by more than any stated margin, and it's otherwise too close to tell if one is within that margin. Signs are counted likewise. A percentage is null where the mean size is within the margin. Agreement between methods doesn't show that they're right.", "quantities": [{"quantity": "the film's energy over the compound's usual crystal, against free HF at 0 K, in meV per cation", "methods_and_checks": ["Single points, in VASP unless another code is named, on r²SCAN+rVV10 structures that the learned potential PET-MAD searched, at 0 K with static nuclei. One-shot HSE06 is HSE06's energy and levels on r²SCAN+rVV10's orbitals, without self-consistency. It hasn't been checked against measurements. A search with twice the effort, from another seed, found a lower form, by over 0.02 J/m², in 3 of 34 films with an ending or moved ions that keep their phase. The largest gain was 0.09 J/m², or 8% of their mean surface energy. The records give the forms so found, but a film with no such start may have missed as much."], "members": [{"member": "n = 1", "note": "It has left its phase, as it was cut, and its middle fits the monoclinic (P2₁/c) crystal.", "r²SCAN+rVV10": 125.0, "r²SCAN": 76.9, "PBEsol": 79.1, "LDA": 77.7, "one-shot HSE06": 74.6, "HSE06": 73.3}, {"member": "n = 2", "note": "It has left its phase, as it was cut, and its middle fits the monoclinic (P2₁/c) crystal.", "r²SCAN+rVV10": -233.2, "r²SCAN": -254.5, "PBEsol": -216.9, "LDA": -306.6, "one-shot HSE06": -223.9, "HSE06": -225.4}], "agreement": {"margin": 3.0, "all methods": {"on_each_member's_sign": {"agree": 2, "disagree": 0}, "on_each_pair's_order": {"agree": 1, "disagree": 0}}, "r²SCAN against r²SCAN+rVV10": {"on_each_member's_sign": {"agree": 2, "disagree": 0}, "on_each_pair's_order": {"agree": 1, "disagree": 0}, "mean_difference": -34.7, "mean_absolute_difference_as_percent_of_the_mean_size": 19.4, "mean_absolute_difference_in_changes_between_members_as_percent_of_their_mean_size": 7.5}, "PBEsol against r²SCAN+rVV10": {"on_each_member's_sign": {"agree": 2, "disagree": 0}, "on_each_pair's_order": {"agree": 1, "disagree": 0}, "mean_difference": -14.8, "mean_absolute_difference_as_percent_of_the_mean_size": 17.4, "mean_absolute_difference_in_changes_between_members_as_percent_of_their_mean_size": 17.4}, "LDA against r²SCAN+rVV10": {"on_each_member's_sign": {"agree": 2, "disagree": 0}, "on_each_pair's_order": {"agree": 1, "disagree": 0}, "mean_difference": -60.4, "mean_absolute_difference_as_percent_of_the_mean_size": 33.7, "mean_absolute_difference_in_changes_between_members_as_percent_of_their_mean_size": 7.3}, "one-shot HSE06 against r²SCAN+rVV10": {"on_each_member's_sign": {"agree": 2, "disagree": 0}, "on_each_pair's_order": {"agree": 1, "disagree": 0}, "mean_difference": -20.6, "mean_absolute_difference_as_percent_of_the_mean_size": 16.7, "mean_absolute_difference_in_changes_between_members_as_percent_of_their_mean_size": 16.7}, "HSE06 against r²SCAN+rVV10": {"on_each_member's_sign": {"agree": 2, "disagree": 0}, "on_each_pair's_order": {"agree": 1, "disagree": 0}, "mean_difference": -22.0, "mean_absolute_difference_as_percent_of_the_mean_size": 16.6, "mean_absolute_difference_in_changes_between_members_as_percent_of_their_mean_size": 16.6}}}, {"quantity": "the film's gap, in eV", "methods_and_checks": ["Single points, in VASP unless another code is named, on r²SCAN+rVV10 structures that the learned potential PET-MAD searched, at 0 K with static nuclei. One-shot HSE06 is HSE06's energy and levels on r²SCAN+rVV10's orbitals, without self-consistency. The crystals' ionisation energies in HSE06, one-shot or self-consistent, against 9 from photoemission on oxides and GaN: 7% off on average (our mark is 10%), and 3 are too large in size; the changes between them are 71% off (mark 50%), and 24 of 27 go the right way. This missed our marks. A search with twice the effort, from another seed, found a lower form, by over 0.02 J/m², in 3 of 34 films with an ending or moved ions that keep their phase. The largest gain was 0.09 J/m², or 8% of their mean surface energy. The records give the forms so found, but a film with no such start may have missed as much. With hydrogen on the faces, the levels depend on which of several nearly tied arrangements is lowest. In 33 of our first 94 watered films with several forms, those within 0.1 eV of each other differed by over 0.5 eV in the vacuum's step, and by up to 1.9 eV, or 30% of an ionisation energy. One-shot gaps are wider than self-consistent ones by 10% in TiO2, 32% in CeO2, and within 5% of them in our other compounds that had both."], "members": [{"member": "n = 1", "note": "It has left its phase, as it was cut, and its middle fits the monoclinic (P2₁/c) crystal.", "r²SCAN+rVV10": 4.67, "one-shot HSE06": 5.91, "HSE06": 5.79}, {"member": "n = 2", "note": "It has left its phase, as it was cut, and its middle fits the monoclinic (P2₁/c) crystal.", "r²SCAN+rVV10": 4.72, "one-shot HSE06": 5.93, "HSE06": 5.83}], "agreement": {"margin": 0.05, "all methods": {"on_each_member's_sign": {"agree": 2, "disagree": 0}, "on_each_pair's_order": {"agree": 0, "disagree": 0, "too_close_to_tell": 1}}, "one-shot HSE06 against r²SCAN+rVV10": {"on_each_member's_sign": {"agree": 2, "disagree": 0}, "on_each_pair's_order": {"agree": 0, "disagree": 0, "too_close_to_tell": 1}, "mean_difference": 1.23, "mean_absolute_difference_as_percent_of_the_mean_size": 26.1, "mean_absolute_difference_in_changes_between_members_as_percent_of_their_mean_size": null}, "HSE06 against r²SCAN+rVV10": {"on_each_member's_sign": {"agree": 2, "disagree": 0}, "on_each_pair's_order": {"agree": 0, "disagree": 0, "too_close_to_tell": 1}, "mean_difference": 1.12, "mean_absolute_difference_as_percent_of_the_mean_size": 23.7, "mean_absolute_difference_in_changes_between_members_as_percent_of_their_mean_size": null}}}, {"quantity": "the vacuum's level beside the polarisation's negative face, over that beside its positive one, in eV", "methods_and_checks": ["Single points, in VASP unless another code is named, on r²SCAN+rVV10 structures that the learned potential PET-MAD searched, at 0 K with static nuclei. One-shot HSE06 is HSE06's energy and levels on r²SCAN+rVV10's orbitals, without self-consistency. It hasn't been checked against measurements. A search with twice the effort, from another seed, found a lower form, by over 0.02 J/m², in 3 of 34 films with an ending or moved ions that keep their phase. The largest gain was 0.09 J/m², or 8% of their mean surface energy. The records give the forms so found, but a film with no such start may have missed as much. With hydrogen on the faces, the levels depend on which of several nearly tied arrangements is lowest. In 33 of our first 94 watered films with several forms, those within 0.1 eV of each other differed by over 0.5 eV in the vacuum's step, and by up to 1.9 eV, or 30% of an ionisation energy."], "members": [{"member": "n = 1", "note": "It has left its phase, as it was cut, and its middle fits the monoclinic (P2₁/c) crystal.", "r²SCAN+rVV10": 0.25, "r²SCAN": 0.25, "PBEsol": 0.23, "LDA": 0.23}, {"member": "n = 2", "note": "It has left its phase, as it was cut, and its middle fits the monoclinic (P2₁/c) crystal.", "r²SCAN+rVV10": 0.0, "r²SCAN": 0.0, "PBEsol": 0.0, "LDA": 0.0}], "agreement": {"margin": 0.05, "all methods": {"on_each_member's_sign": {"agree": 1, "disagree": 0, "too_close_to_tell": 1}, "on_each_pair's_order": {"agree": 1, "disagree": 0}}, "r²SCAN against r²SCAN+rVV10": {"on_each_member's_sign": {"agree": 1, "disagree": 0, "too_close_to_tell": 1}, "on_each_pair's_order": {"agree": 1, "disagree": 0}, "mean_difference": 0.0, "mean_absolute_difference_as_percent_of_the_mean_size": 0.0, "mean_absolute_difference_in_changes_between_members_as_percent_of_their_mean_size": 0.0}, "PBEsol against r²SCAN+rVV10": {"on_each_member's_sign": {"agree": 1, "disagree": 0, "too_close_to_tell": 1}, "on_each_pair's_order": {"agree": 1, "disagree": 0}, "mean_difference": -0.01, "mean_absolute_difference_as_percent_of_the_mean_size": 8.0, "mean_absolute_difference_in_changes_between_members_as_percent_of_their_mean_size": 8.0}, "LDA against r²SCAN+rVV10": {"on_each_member's_sign": {"agree": 1, "disagree": 0, "too_close_to_tell": 1}, "on_each_pair's_order": {"agree": 1, "disagree": 0}, "mean_difference": -0.01, "mean_absolute_difference_as_percent_of_the_mean_size": 8.0, "mean_absolute_difference_in_changes_between_members_as_percent_of_their_mean_size": 8.0}}}]}